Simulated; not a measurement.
{"formula": "Ti3Te4", "space_group": "C2/m", "property": "orbital make-up of the electronic states", "method": {"name": "r²SCAN, with Löwdin's projections of the states", "program": "our DFT code", "known_error": "In our tests on 61 crystals, our DFT code and VASP agreed within 0.05 eV on a centre and 1 point on a share nine times in ten, but another choice of orbitals often changes a share by 10 to 60% of itself, and typically moves a centre by 0.1 eV, or by 0.3 for an early metal's d and 0.7 for a metal's p."}, "notes": ["Our DFT code projects the states on free atoms' orbitals, made orthogonal by Löwdin's method, and our own script averages over energy, so counts and shares are approximate.", "A shell's centre is the mean energy of the middle 80% of its filled states, over all its element's atoms, and its marks are the means around their 10% and 90% points. Its count includes its share of the bonds, so a formally empty shell has one too.", "Energies are from the Fermi level, and states are counted down to −17 eV. A shell may have gaps between its marks, so its centre is a mean and needn't be a level. Weight in a distant band can pull a mark far out, and the centre too.", "Densities of states are of both spins, and are converged to about 5%, except beside narrow peaks and in dips. Those at the Fermi level are averaged over about 0.1 eV, so beside a steep edge they take in its tail.", "The rest of the states lies in shells that aren't named, such as most elements' outer s, or in no orbital, as between the atoms. Most metals' empty p shells aren't projected on, so their neighbours' counts and shares take in part of that weight.", "These states are calculated without spin–orbit coupling, which would split Te 5p.", "The remaining notes are on the crystal's structure and ground state.", "A crystal with this formula and space group has been made, but this one began from another, predicted structure, and needn't have the same arrangement of atoms.", "r²SCAN can give a metal moments that are too large, or that the real one lacks, and can choose the wrong order."], "structure": {"cell": {"a": 15.172, "b": 3.868, "c": 6.977, "beta": 119.36}, "sites": [["Ti", "2a", 0, 0, 0], ["Ti", "4i", 0.2565, 0, 0.2114], ["Te", "4i", 0.1109, 0, 0.7741], ["Te", "4i", 0.3619, 0, 0.6989]], "relaxed_in": "r²SCAN", "starting_structure": "a calculated one from the Alexandria database"}, "values": {"filled_shells": {"Ti 3d": {"electrons_per_atom": 2.9, "centre_eV": -1.88, "lower_mark_eV": -5.2, "upper_mark_eV": -0.3}, "Te 5s": {"electrons_per_atom": 1.8, "centre_eV": -11.73, "lower_mark_eV": -12.5, "upper_mark_eV": -10.0}, "Te 5p": {"electrons_per_atom": 4.5, "centre_eV": -3.38, "lower_mark_eV": -5.1, "upper_mark_eV": -1.9}}, "states_at_the_fermi_level_per_eV_per_atom": 0.63, "mean_states_per_eV_per_atom_in_ranges_from_the_fermi_level": {"−1.5 to 0 eV": 0.45, "−0.3 to 0 eV": 0.48, "0 to 0.3 eV": 0.52, "0 to 1.5 eV": 0.93}, "shares_at_the_fermi_level_percent": {"Ti 3d": 89, "Te 5p": 8, "the rest": 3}, "states_at_the_fermi_level_per_eV_per_atom_of_its_element": {"Ti 3d": 1.31, "Te 5s": 0.004, "Te 5p": 0.083}}, "ground_state": {"method": "r²SCAN", "program": "our DFT code", "energy_above_hull_meV_per_atom": 0, "magnetic_order": "ferromagnetic", "kind_of_order_is_decided_in_this_method": false}, "notes_on_the_results": {"notes": ["Within 1.5 eV of the Fermi level the density of states, per eV and atom and averaged over about 0.1 eV, is highest (1.56) at +1.35 eV. Within 1.5 eV of the Fermi level it is lowest (0.19) at −1.25 eV.", "The remaining notes are on the crystal's structure and ground state.", "The relaxed crystal is far from the starting structure.", "The search for the ground state also went on from the structure and moments of another calculation of this crystal, which had ended lower than its usual starts, and whose times aren't counted here. That calculation began from its own structure, in space group C2/m, which may have been a measured one."]}, "run_times": {"this_property": ["Our DFT code, r²SCAN single point with density of states (7 atoms, 600 k-points, 3,564-point k-mesh for the density of states, spin-polarised): 3.3 min on 16 vCPUs (Intel Xeon)."]}}